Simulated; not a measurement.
{"material": "amorphous In₄₂Ga₃₂Sn₂₆ oxide", "family": "amorphous oxide semiconductors", "design": {"base": "In", "second": "Sn", "second_percent": 26, "third": "Ga", "third_percent": 32, "fourth": null, "fourth_percent": 0}, "nominal_atomic_percent": {"Ga": 12.17, "In": 15.97, "O": 61.98, "Sn": 9.89}, "method": "One cell of this glass, which learned potentials quenched from the melt and DFT then relaxed. One cell's values scatter about the glass's. Springs kept the hot anions from pairing. So fast a quench leaves more disorder than a real glass has, and the composition may really crystallise or unmix. VASP then calculated the cells in r²SCAN+rVV10 at one k-point, without spin. A cell counts as relaxed if no force is over 0.15 eV/Å. A learned potential proposes how the ions follow a strain or a field, and directions in which it slides are pinned. That can leave one cell's modulus a fifth too high. The moduli are Voigt's averages, an upper bound. Neighbours are counted within 1.32 times the cation's usual distance to its three nearest anions, and their means are over the cations. The mean bond length averages each kind of bond's median. The formation energy is from the elements' crystals and molecules, whose runs had their own cutoff and k-meshes, with no correction. The electrons' responses are plain r²SCAN's. The spectrum is of independent electrons on a finer mesh, with the empty bands raised by HSE06's shift. Tauc's line is fitted where α is 30,000 to 200,000 per cm, and no gap is given where it ends well below the cells' lowest transitions. The index is at 633 nm, from ε∞ in a finite field, with that spectrum's dispersion.", "check_against_measurements": {"summary": "Against measurements on dense films and bulk glasses of oxides and oxynitrides, this method's mean error, and its root-mean-square error in a change, were: density 1% low and 5% (45 cases); Young's modulus 18% low and 21% (29 cases); index 1% high and 3% (34 cases); dielectric constant κ 3% low and 37% (76 cases); Tauc gap 13% low and 23% (31 cases, and 1 with no value). Over amorphous materials of all sorts, they were 1% high and 2% for 50 bond lengths, and 1% high and 13% for 53 coordination numbers. No formation energy or thermal conductivity was compared.", "properties": {"density": {"bar": "met", "least_change_taken_as_resolved": "12%"}, "Young's modulus": {"bar": "missed, with an error in a change of 21% (23% among films), against a bar of 11% and 64% for predicting no change", "least_change_taken_as_resolved": "26%"}, "refractive index": {"bar": "missed, with an error in a change of 4.1% among films, against a bar of 3.5% and 19% for predicting no change", "least_change_taken_as_resolved": "7%"}, "dielectric constant κ": {"bar": "missed, with an error in a change of 37% (45% among films), against a bar of 15% and 90% for predicting no change", "least_change_taken_as_resolved": "57%"}, "mean bond length": {"bar": "missed, with an error in a change of 2.7% among films, against a bar of 2% and 22% for predicting no change", "least_change_taken_as_resolved": "4%"}, "mean coordination number": {"bar": "missed, with an error in a change of 13% (15% among films), against a bar of 10% and 69% for predicting no change", "least_change_taken_as_resolved": "17%"}}}, "atoms_in_the_cell": {"Ga": 13, "In": 15, "O": 60, "Sn": 9}, "density_g_per_cm3": 6.512, "youngs_modulus_gpa": 119.441, "mean_coordination": 5.378, "mean_bond_length_angstrom": 2.055, "formation_energy_ev_per_atom": -1.868, "bulk_modulus_gpa": 121.955, "shear_modulus_gpa": 44.675, "failures": [], "structure_from_the_learned_potential": {"cubic_cell_side_angstrom": 10.598, "positions_angstrom": {"Ga": [[3.779, 9.093, 0.19], [10.563, 7.741, 7.323], [7.57, 0.773, 3.266], [1.877, 4.111, 0.212], [4.993, 5.832, 4.252], [4.319, 2.617, 5.618], [10.52, 9.113, 4.767], [5.599, 7.984, 8.154], [1.533, 0.528, 0.483], [1.932, 3.033, 8.049], [7.352, 4.309, 0.332], [4.676, 0.408, 7.276], [1.57, 0.183, 6.749]], "In": [[9.753, 9.648, 1.997], [1.825, 1.686, 3.672], [4.497, 0.07, 3.302], [6.766, 10.345, 10.592], [9.916, 1.899, 5.712], [7.4, 9.551, 5.645], [1.929, 4.77, 4.876], [0.874, 7.565, 10.358], [9.894, 10.311, 9.075], [4.509, 5.993, 0.475], [3.171, 8.314, 5.903], [6.346, 7.977, 2.522], [8.27, 6.397, 5.722], [4.694, 2.713, 9.401], [10.142, 5.32, 2.287]], "O": [[4.363, 7.701, 9.706], [8.411, 3.815, 1.923], [2.447, 8.155, 1.111], [8.125, 0.659, 9.329], [3.273, 6.457, 4.679], [5.821, 4.494, 3.196], [9.574, 8.076, 9.051], [5.567, 0.802, 8.95], [3.51, 1.019, 4.95], [2.195, 4.64, 6.993], [5.226, 9.619, 1.305], [1.093, 7.934, 5.719], [3.317, 9.047, 3.934], [6.453, 7.026, 4.423], [7.951, 5.456, 9.371], [3.444, 4.364, 1.332], [4.182, 7.058, 7.178], [3.274, 1.405, 2.074], [9.852, 6.57, 0.675], [2.928, 10.526, 10.141], [6.465, 3.344, 8.374], [8.481, 0.467, 6.576], [3.139, 9.988, 7.166], [0.711, 4.167, 9.116], [4.774, 4.497, 5.795], [3.682, 2.271, 7.411], [0.489, 8.452, 3.112], [5.898, 1.728, 3.062], [8.957, 10.065, 3.892], [0.276, 9.553, 0.252], [0.488, 0.972, 2.061], [0.913, 1.808, 7.199], [6.781, 6.728, 7.338], [0.226, 1.414, 10.065], [8.28, 0.795, 1.49], [4.582, 5.009, 8.914], [7.954, 8.649, 1.264], [0.731, 0.246, 5.037], [9.835, 5.921, 7.13], [7.381, 4.499, 5.819], [8.38, 2.166, 4.22], [0.593, 3.161, 4.55], [2.345, 5.862, 10.283], [6.854, 8.577, 9.42], [3.372, 3.394, 4.022], [9.095, 8.297, 5.874], [5.872, 1.506, 6.241], [5.7, 9.383, 6.878], [1.376, 5.796, 3.085], [4.482, 6.882, 2.434], [1.517, 7.444, 8.373], [6.693, 6.145, 0.831], [0.3, 9.679, 7.48], [0.506, 3.677, 1.368], [5.79, 3.258, 0.549], [8.966, 2.929, 7.315], [6.422, 9.857, 3.778], [2.685, 2.796, 9.782], [8.934, 5.503, 3.919], [8.683, 3.239, 10.084]], "Sn": [[7.636, 3.965, 3.866], [2.882, 6.023, 8.305], [8.14, 7.269, 10.272], [7.371, 1.681, 7.732], [2.413, 7.514, 2.998], [4.577, 3.062, 2.293], [9.688, 2.267, 0.917], [9.472, 4.432, 8.506], [5.966, 4.939, 7.306]]}}, "structure_relaxed_by_dft": {"cubic_cell_side_angstrom": 10.59, "positions_angstrom": {"Ga": [[3.787, 9.099, 0.19], [10.552, 7.739, 7.314], [7.563, 0.767, 3.262], [1.87, 4.116, 0.222], [4.988, 5.832, 4.246], [4.316, 2.614, 5.616], [10.506, 9.101, 4.761], [5.594, 7.978, 8.148], [1.563, 0.57, 0.48], [1.92, 3.021, 8.055], [7.339, 4.305, 0.328], [4.671, 0.406, 7.275], [1.582, 0.185, 6.718]], "In": [[9.759, 9.649, 1.986], [1.811, 1.69, 3.666], [4.488, 0.06, 3.301], [6.766, 10.347, 10.579], [9.903, 1.893, 5.706], [7.393, 9.532, 5.64], [1.923, 4.771, 4.866], [0.877, 7.572, 10.355], [9.91, 10.322, 9.055], [4.506, 5.995, 0.478], [3.171, 8.301, 5.905], [6.349, 7.971, 2.516], [8.26, 6.386, 5.719], [4.682, 2.693, 9.408], [10.131, 5.321, 2.287]], "O": [[4.381, 7.704, 9.705], [8.399, 3.806, 1.926], [2.454, 8.166, 1.115], [8.133, 0.668, 9.321], [3.266, 6.451, 4.682], [5.814, 4.482, 3.193], [9.57, 8.078, 9.043], [5.566, 0.788, 8.953], [3.495, 1.009, 4.953], [2.189, 4.623, 6.98], [5.234, 9.619, 1.316], [1.097, 7.909, 5.699], [3.307, 9.045, 3.935], [6.458, 7.023, 4.422], [7.921, 5.457, 9.347], [3.452, 4.361, 1.328], [4.173, 7.04, 7.182], [3.255, 1.397, 2.062], [9.847, 6.542, 0.651], [2.96, 10.548, 10.121], [6.457, 3.335, 8.385], [8.47, 0.461, 6.567], [3.136, 9.966, 7.177], [0.718, 4.19, 9.109], [4.768, 4.492, 5.796], [3.671, 2.262, 7.415], [0.484, 8.432, 3.097], [5.88, 1.722, 3.072], [8.952, 10.055, 3.887], [0.302, 9.566, 0.242], [0.476, 0.981, 2.064], [0.894, 1.796, 7.203], [6.776, 6.723, 7.33], [0.233, 1.438, 10.053], [8.264, 0.794, 1.479], [4.567, 4.993, 8.919], [7.965, 8.635, 1.264], [0.732, 0.25, 5.009], [9.823, 5.916, 7.126], [7.367, 4.484, 5.817], [8.376, 2.163, 4.217], [0.585, 3.168, 4.553], [2.344, 5.875, 10.286], [6.858, 8.581, 9.41], [3.368, 3.39, 4.014], [9.088, 8.284, 5.872], [5.874, 1.514, 6.238], [5.69, 9.371, 6.861], [1.382, 5.786, 3.066], [4.481, 6.879, 2.438], [1.519, 7.44, 8.365], [6.687, 6.14, 0.839], [0.3, 9.673, 7.449], [0.504, 3.671, 1.38], [5.791, 3.23, 0.555], [8.961, 2.935, 7.307], [6.414, 9.839, 3.78], [2.671, 2.773, 9.8], [8.921, 5.507, 3.917], [8.687, 3.245, 10.075]], "Sn": [[7.628, 3.959, 3.867], [2.862, 6.001, 8.295], [8.137, 7.265, 10.255], [7.375, 1.681, 7.728], [2.406, 7.51, 2.998], [4.571, 3.054, 2.288], [9.675, 2.268, 0.92], [9.462, 4.435, 8.503], [5.959, 4.929, 7.313]]}}, "run_times": ["melt and quench on the learned potential PET-MAD-S 1.6 (with VASP's single points, to correct its pressure), 6 runs (97 to 100 atoms): 3,683 to 6,497 s each on 16 vCPUs (AMD EPYC, Intel Xeon).", "r²SCAN+rVV10 relaxation in VASP, 6 runs (97 to 100 atoms): 2,454 to 8,697 s each on 16 vCPUs (AMD EPYC, Intel Xeon).", "r²SCAN response to a field in VASP, 4 runs (100 atoms): 1,722 to 4,233 s each on 16 vCPUs (AMD EPYC, Intel Xeon).", "r²SCAN+rVV10 force constants in VASP, 4 runs (100 atoms): 785 to 2,307 s each on 16 vCPUs (AMD EPYC).", "r²SCAN+rVV10 elastic constants in VASP, 6 runs (97 to 100 atoms): 2,230 to 6,031 s each on 16 vCPUs (AMD EPYC, Intel Xeon).", "HSE06 levels in VASP, 4 runs (100 atoms): 262 to 509 s each on 16 vCPUs (AMD EPYC, Intel Xeon).", "r²SCAN optical spectrum in VASP, 4 runs (100 atoms): 1,162 to 1,566 s each on 16 vCPUs (AMD EPYC, Intel Xeon)."]}